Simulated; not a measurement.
{"reaction": "ZnEt → Zn + Et", "what": "Loss of Et from ethylzinc as a radical, in the gas", "ligands": {"Et": "ethyl"}, "about": "Each species is calculated as one uncharged molecule in vacuum, in its lowest form found, whatever its form in a real solid, liquid or vapour. Molecules are chosen to fill series, and some have never been made.", "series": ["Loss of Et from MEt as a radical, in the gas", "Loss of X from ZnX as a radical, in the gas"], "method": {"program": "The DFT code, in Gaussian basis sets, with all electrons and scalar relativity (X2C).", "structures": "Shapes, conformers and spins were searched with the learned potential OrbMol-v2. The lowest few of each spin were then relaxed in PBE0-D3(BJ), which also gave the harmonic vibrations. That used x2c-TZVPPall on C and H, and the energies' basis on other atoms.", "energies": "Single points on those structures, each with a search for lower electronic states, in x2c-TZVPPall (quadruple zeta from K on) with added diffuse functions, and with no counterpoise correction. Open shells are unrestricted, and so is a singlet where that lowers it. Each species has the spin that is lowest in ωB97M-V, which is the main method. ωB97M(2) is a double hybrid.", "CCSD(T)": "On restricted Hartree–Fock orbitals, in x2c-TZVPPall, plus MP2's change on going to x2c-QZVPPall with added diffuse functions. Hf to Hg instead have cc-pwCVTZ-PP and cc-pwCVQZ-PP, with core potentials. The valence is correlated, with any shells just under it, and the rest is frozen. It isn't extrapolated to a complete basis.", "thermal_terms": "An ideal gas at 1 bar, of rigid rotors with PBE0-D3(BJ)'s unscaled harmonic vibrations. The entropy of modes under about 100 cm⁻¹ is damped by Grimme's formula. Only one conformer counts, so entropies and free energies of floppy molecules are rough. All the methods share these terms, and the spin–orbit shift.", "charges_and_bond_orders": "Intrinsic charges and spin populations come from the DFT code's own form of intrinsic atomic orbitals, and bond orders are Wiberg–Mayer indices in similar orbitals.", "spin_orbit_coupling": "Only degenerate radicals' first-order lowering is counted, from their PBE0 orbitals, or for a free atom from the DFT code's built-in PBE atom."}, "check_against_measurements": "On 36 measured main-group bond enthalpies (nearly all to H, halogens or alkyls, and none of them to Ga or In), ωB97M-V is off by a mean of 10 kJ/mol (3.1%), and passes the marks that were set beforehand. Its changes between like molecules are 18% off, and 40 of the 40 clear ones have the right sign. The other methods' mean errors are PBE0-D3(BJ) 4.7% on 39, r²SCAN-D4 5.4% on 39, ωB97M(2) 3.3%, CCSD(T) 3.3% on 38. Cases that the two ωB97M functionals were probably fitted to don't count for those.", "check_of_the_search": "Of 139 random reactions that were searched again, with 2.5 times the effort and other random starts, 0 of 263 species and 2 of 32 saddles came out over 4 kJ/mol lower. The largest fall in a barrier was 41 kJ/mol (13%). The reaction enthalpies moved by a mean of 0.1 kJ/mol (0.04%). That leaves out 1 whose repeat hadn't ended.", "products_less_reactants": {"enthalpy_at_298_K_kJ_per_mol": {"ωB97M-V": 45.2, "PBE0-D3(BJ)": 50.7, "r²SCAN-D4": 51.1, "ωB97M(2)": 50.6, "CCSD(T)": 50.7}, "agreement": "The 5 values agree on its sign. They span 6 kJ/mol, or 13% of ωB97M-V's.", "its_parts_kJ_per_mol": {"ωB97M-V electronic energy": 51.1, "spin–orbit shift": 0.0, "PBE0-D3(BJ) zero-point energy": -10.3, "heating to 298 K": 4.4}, "PBE0-D3(BJ)_entropy_at_298_K_J_per_mol_K": 117, "ωB97M-V_Gibbs_energy_at_1_bar_kJ_per_mol": {"298 K": 10, "500 K": -13, "700 K": -37}, "D3(BJ)_dispersion's_part_of_PBE0's_value_kJ_per_mol": 5.2}, "the_broken_bond_in_PBE0-D3(BJ)": {"ligand": "Et", "distances_Å": {"Zn–C": 2.043}, "bond_order": 0.61, "relaxed_force_constant_N_per_m": 106, "ligand's_intrinsic_charge_e": -0.51, "ligand's_Bader_charge_e": -0.28, "electronic_energy_to_part_the_unrelaxed_fragments_kJ_per_mol": 81, "their_relaxation_afterwards_kJ_per_mol": {"the rest": 0, "the ligand": -25}}, "ceilings_on_the_rate": {"method": "A rough ceiling, as no path was searched: the equilibrium constant, times the rate at which the two products would rejoin if every collision of hard spheres 5 Å across did so, and at most kT/h. A barrier to rejoining, a change of spin or the need to line up makes the real rate lower, perhaps by powers of ten. It's the forward rate alone, in the high-pressure limit, so a small molecule at a reactor's pressure can be far slower, and a surface far faster. The rates aren't checked against measurements, and an error of 10 kJ/mol changes one 8-fold at 300 °C. The methods share their entropies, whose error can be tenfold too, and isn't in the spread.", "200 °C": {"log10_of_the_rate_per_s": {"ωB97M-V": 11.1, "PBE0-D3(BJ)": 10.4, "r²SCAN-D4": 10.4, "ωB97M(2)": 10.4, "CCSD(T)": 10.4}, "spread_across_methods_in_powers_of_ten": 0.7, "in_ωB97M-V": {"set_by": "the products' parting", "ΔH_kJ_per_mol": 46, "log10_of_the_prefactor_of_exp(−ΔH/RT)_per_s": 16.1}}, "300 °C": {"log10_of_the_rate_per_s": {"ωB97M-V": 11.9, "PBE0-D3(BJ)": 11.4, "r²SCAN-D4": 11.3, "ωB97M(2)": 11.4, "CCSD(T)": 11.4}, "spread_across_methods_in_powers_of_ten": 0.5, "in_ωB97M-V": {"set_by": "the products' parting", "ΔH_kJ_per_mol": 46, "log10_of_the_prefactor_of_exp(−ΔH/RT)_per_s": 16.1}}, "400 °C": {"log10_of_the_rate_per_s": {"ωB97M-V": 12.5, "PBE0-D3(BJ)": 12.0, "r²SCAN-D4": 12.0, "ωB97M(2)": 12.0, "CCSD(T)": 12.0}, "spread_across_methods_in_powers_of_ten": 0.5, "in_ωB97M-V": {"set_by": "the products' parting", "ΔH_kJ_per_mol": 46, "log10_of_the_prefactor_of_exp(−ΔH/RT)_per_s": 16.1}}}, "species": [{"species": "ZnEt", "name": "ethylzinc", "formula": "C2H5Zn", "spin": "doublet", "⟨S²⟩_in_ωB97M-V": 0.758, "starts_relaxed": {"by the learned potential": 16, "by DFT, until clearly higher": 3}, "in_PBE0-D3(BJ)": {"bonds_to_the_centre": [{"ligand": "Et", "count": 1, "distances_Å": {"Zn–C": 2.043}, "bond_order": 0.61, "relaxed_force_constant_N_per_m": 106, "ligand's_intrinsic_charge_e": -0.51}], "centre's_charge_e": {"intrinsic": 0.51, "Bader": 0.28}, "centre's_intrinsic_spin_population": 0.51, "dipole_moment_D": 0.6, "highest_filled_level_eV": -4.97, "orbital_gap_eV": 2.91, "zero_point_energy_kJ_per_mol": 166.1, "entropy_at_298_K_J_per_mol_K": 299, "strongest_harmonic_infrared_bands_[cm⁻¹,km/mol]": [[1121, 61], [3022, 44], [3054, 15], [3084, 23], [3122, 36]], "atoms_Å": "Zn 0.000 0.000 0.000; C 0.828 0.681 -2.788; C 0.671 1.310 -1.417; H -0.117 0.287 -3.168; H 1.544 -0.143 -2.782; H 1.187 1.411 -3.523; H -0.056 2.125 -1.411; H 1.616 1.690 -1.021"}}, {"species": "Zn", "name": "zinc atom", "formula": "Zn", "spin": "singlet", "spins_tried": ["singlet", "triplet"], "in_PBE0-D3(BJ)": {"dipole_moment_D": 0.0, "highest_filled_level_eV": -6.69, "orbital_gap_eV": 6.14, "zero_point_energy_kJ_per_mol": 0.0, "entropy_at_298_K_J_per_mol_K": 161, "atoms_Å": "Zn 0.000 0.000 0.000"}}, {"species": "Et", "name": "ethyl radical", "formula": "C2H5", "smiles": "[CH2]C", "spin": "doublet", "⟨S²⟩_in_ωB97M-V": 0.753}], "run_times": ["search over shapes, conformers and spins, with the learned potential OrbMol-v2, 2 runs (7 to 8 atoms): 14 to 19 s each on 4 vCPUs (Intel Xeon).", "PBE0-D3(BJ) relaxations and vibrations, in the DFT code, 3 runs (1 to 8 atoms): 7 to 82 s each on 4 vCPUs (AMD EPYC).", "single points in four functionals, with PBE0's charges and bond orders, in the DFT code, 3 runs (1 to 8 atoms): 11 to 42 s each on 4 vCPUs (AMD EPYC).", "CCSD(T) in a triple-zeta basis, and MP2 in a quadruple-zeta one, in the DFT code (8 atoms): 65 s on 8 vCPUs (AMD EPYC).", "CCSD(T) in a triple-zeta basis, and MP2 in a quadruple-zeta one, in the DFT code, 2 runs (1 to 7 atoms): 3 to 9 s each on 4 vCPUs (AMD EPYC).", "PBE0-D3(BJ) single points of the two unrelaxed fragments, in the DFT code (1 atoms): 5 s on 4 vCPUs (AMD EPYC)."]}